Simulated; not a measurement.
{"formula": "Sc2Mn3Ni", "space_group": "P6_3/mmc", "property": "magnetic ordering temperature, exchange couplings and magnons", "method": {"name": "r²SCAN linear response, with a classical Monte Carlo", "program": "The DFT code and UppASD 6.0.2"}, "notes": ["The spins are turned slightly, with all the electrons free to relax, and the energy is mapped on E = −Σ J e·e over pairs of unit vectors, so a positive J favours parallel spins.", "The model leaves out anisotropy, which can hold a collinear order against a small gain.", "The Curie–Weiss temperature is much rougher than an ordering temperature, and can have the wrong sign where couplings compete.", "A coupling's neighbours are the number of such pairs that an atom of its first site has, on average.", "The remaining notes are on the crystal's structure and ground state.", "r²SCAN can give a metal moments that are too large, or that the real one lacks, and can choose the wrong order.", "r²SCAN's large moments on Mn made several metals' volumes over 5% too large in our tests."], "caution": "Some of these results are doubtful; see the notes after them.", "structure": {"cell": {"a": 5.141, "c": 8.316}, "sites": [["Sc", "4f", "1/3", "2/3", 0.0609], ["Mn", "6h", 0.8341, 0.6682, 0.25], ["Ni", "2a", 0, 0, 0]], "relaxed_in": "r²SCAN", "starting_structure": "a calculated one from the Alexandria database"}, "values": {"curie_temperature_K": null, "mean_field_temperature_K": null, "curie_weiss_temperature_K": -5.9, "model_keeps_the_order": false, "magnon_bandwidth_meV": null, "mean_spins_with_what_they_induce_μB": {"Mn": 2.73}, "chief_couplings": [{"pair": "Mn–Mn", "distance_Å": 2.56, "neighbours": 1.33, "spins": "opposed", "J_meV": -59.0}, {"pair": "Mn–Mn", "distance_Å": 2.56, "neighbours": 0.667, "spins": "parallel", "J_meV": 26.5}, {"pair": "Mn–Mn", "distance_Å": 2.58, "neighbours": 1.33, "spins": "opposed", "J_meV": -104.8}, {"pair": "Mn–Mn", "distance_Å": 2.58, "neighbours": 0.667, "spins": "parallel", "J_meV": 24.1}, {"pair": "Mn–Mn", "distance_Å": 4.41, "neighbours": 1.33, "spins": "parallel", "J_meV": 39.3}, {"pair": "Mn–Mn", "distance_Å": 4.41, "neighbours": 2.67, "spins": "opposed", "J_meV": 12.6}, {"pair": "Mn–Mn", "distance_Å": 4.45, "neighbours": 2.67, "spins": "half opposed", "J_meV": 15.2}, {"pair": "Mn–Mn", "distance_Å": 4.45, "neighbours": 1.33, "spins": "opposed", "J_meV": 7.6}, {"pair": "Mn–Mn", "distance_Å": 5.11, "neighbours": 0.667, "spins": "parallel", "J_meV": 16.9}, {"pair": "Mn–Mn", "distance_Å": 5.11, "neighbours": 1.33, "spins": "parallel", "J_meV": -4.8}, {"pair": "Mn–Mn", "distance_Å": 5.11, "neighbours": 4, "spins": "parallel", "J_meV": 3.0}, {"pair": "Mn–Mn", "distance_Å": 5.14, "neighbours": 2.67, "spins": "parallel", "J_meV": -6.7}, {"pair": "Mn–Mn", "distance_Å": 5.14, "neighbours": 0.667, "spins": "parallel", "J_meV": 6.7}, {"pair": "Mn–Mn", "distance_Å": 5.14, "neighbours": 2.67, "spins": "parallel", "J_meV": -1.8}]}, "ground_state": {"method": "r²SCAN", "program": "dft", "energy_above_hull_meV_per_atom": 27, "magnetic_order": "ferrimagnetic"}, "notes_on_the_results": {"notes": ["In this calculation it is a metal. The moments on Sc (0.28 μB) and Ni (0.20 μB) count as induced, and not as spins. Induced moments are by Hirshfeld's partitioning.", "All of one atom's couplings add up to: Mn +275 meV. In such a sum each counts as positive where it favours this order. The model fades them out between 12 and 24 Å, and each sum is of the faded ones, though the chief couplings are given whole. Pairs that the crystal's symmetry relates have different couplings in this order, which no Heisenberg model on a rigid lattice would give. One cause may be that the order strains the cell, so that the pairs' lengths differ from those listed by up to 0.11 Å. The couplings are therefore averaged for all but the magnons, and then add up to: Mn +19.3 meV. In the model, parallel spins lie 10 meV per spin above this order, with the structure held.", "Cooled in UppASD, the model ends in a spiral or canted state, 69 meV per spin below this order. That gain is 87.7% of the cooled state's energy. In that state the Mn–Mn pairs at 2.58 Å that are parallel in this order have a mean cosine of −0.50, and the Mn–Mn pairs at 4.41 Å that are opposed in this order have a mean cosine of +0.50.", "In a classical Monte Carlo (UppASD) the cooled state orders at 214 K, against 609 K in mean field. Since that state isn't the collinear order that was calculated, neither of its temperatures is given as a value. Couplings from small turns may not hold so far from the calculated order, so they suggest only that turning some spins would lower it. In a ferrimagnet the Curie–Weiss temperature describes only the susceptibility far above the transition, and says little about the transition itself.", "The response is on a k-mesh of 500 points, with a smearing of 0.1 eV.", "A metal's distant couplings converge slowly. In our test on 142 metals of up to 16 atoms, by the force theorem, a k-mesh 1.5 times as fine, with the couplings faded out by 36 Å, changed the mean-field temperature by a median 1%. It changed those stiffnesses and magnon speeds that we would give as values by a median 3%, and one in ten by over 14%, and it reversed the order's stability against small turns in 9 of the metals.", "The remaining notes are on the crystal's structure and ground state.", "Another structure of this formula, one from Alexandria in space group C2/m, lies 7 meV per atom below the crystal.", "A non-collinear magnetic order, of which none was calculated, is likely to be lower.", "In its magnetic order, a distortion strains the crystal by up to 2.3% and shifts atoms by up to 0.03 Å, which is averaged out in the structure that is given."]}, "run_times": {"this_property": ["r²SCAN single point (12 atoms, 96 k-points, spin-polarised, light settings): 7 s on 4 vCPUs (AMD EPYC).", "r²SCAN single point with exchange couplings (12 atoms, 500 k-points, spin-polarised): 15 min on 16 vCPUs (Intel Xeon).", "UppASD, classical Heisenberg Monte Carlo temperature scan with the model's ground state and spin waves (6 spins and 5,448 couplings per cell, supercells of some thousands of spins): 14 min on 4 vCPUs (Intel Xeon).", "Together these used 5.0 vCPU-hours."]}}